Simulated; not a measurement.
{"formula": "KBiCuBr6", "space_group": "C2", "property": "altermagnetism and spin splitting", "method": {"name": "r²SCAN+U+rVV10 (U = 3 eV on Cu)", "program": "dft", "known_error": "Its classing of a given order agreed with a second analysis for all 137 antiferromagnets in our tests, so it is as sure as the calculated order and structure."}, "notes": ["These values belong to the calculated collinear order, which may well not be the real one, and another order would have others.", "The values leave out spin–orbit coupling.", "The remaining notes are on the crystal's structure and ground state.", "In our tests on five chlorides and bromides, the gap in r²SCAN with a U was up to 1.5 eV too narrow.", "r²SCAN+U+rVV10 can choose the wrong magnetic order, or give one to a crystal that really has none.", "Where Cu is beyond divalent, the gap and the moments can be false: r²SCAN with a U gave both to LaCuO₃, whose films are paramagnetic metals (Wang et al., arXiv:2504.07369, 2025)."], "caution": "The crystal's structure or ground state is in some doubt; see the notes after the results.", "structure": {"cell": {"a": 7.357, "b": 11.792, "c": 6.934, "beta": 94.94}, "sites": [["K", "2a", 0, 0, 0], ["Bi", "2b", 0, 0.664, 0.5], ["Cu", "2b", 0, 0.319, 0.5], ["Br", "4c", 0.125, 0.4638, 0.7277], ["Br", "4c", 0.1697, 0.1729, 0.6976], ["Br", "4c", 0.1943, 0.8058, 0.7605]], "relaxed_in": "r²SCAN+U+rVV10 (U = 3 eV on Cu)", "starting_structure": "a calculated one from the Alexandria database"}, "values": {"is_altermagnet": false, "largest_spin_moment_within_a_sphere_μB": 0.51}, "ground_state": {"method": "r²SCAN+U+rVV10", "program": "dft", "energy_above_hull_meV_per_atom": 55, "magnetic_order": "antiferromagnetic", "kind_of_order_is_decided_in_this_method": false}, "notes_on_the_results": {"notes": ["In the calculated order, spins are parallel out to 6.93 Å, and opposed in all of the Cu–Cu pairs at 6.95 Å and in none at 7.36 Å. The real crystal's pattern can be another.", "It isn't an altermagnet, since a translation takes one spin's atoms to the other's, which makes the two spins' bands the same at every k-point. None of the orders that were searched is one.", "The remaining notes are on the crystal's structure and ground state.", "The magnetic order is undecided, since the lowest states are too close to rank with confidence.", "The gap depends on the order: in r²SCAN+U+rVV10 and on the same k-points, another state, with a net moment of 1.0 μB per formula unit, has a gap that is 0.09 eV narrower."]}}